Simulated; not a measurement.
{"formula": "Co3Rh2Se8", "space_group": "C2/m", "property": "orbital make-up of the electronic states", "method": {"name": "r²SCAN, with Löwdin's projections of the states", "program": "our DFT code", "known_error": "In our tests on 61 crystals, our DFT code and VASP agreed within 0.05 eV on a centre and 1 point on a share nine times in ten, but another choice of orbitals often changes a share by 10 to 60% of itself, and typically moves a centre by 0.1 eV, or by 0.3 for an early metal's d and 0.7 for a metal's p."}, "notes": ["Our DFT code projects the states on free atoms' orbitals, made orthogonal by Löwdin's method, and our own script averages over energy, so counts and shares are approximate.", "A shell's centre is the mean energy of the middle 80% of its filled states, over all its element's atoms, and its marks are the means around their 10% and 90% points. Its count includes its share of the bonds, so a formally empty shell has one too.", "Energies are from the Fermi level, and states are counted down to −12 eV, or −17 for Se 4p. A shell may have gaps between its marks, so its centre is a mean and needn't be a level. Weight in a distant band can pull a mark far out, and the centre too.", "Densities of states are of both spins, and are converged to about 5%, except beside narrow peaks and in dips. Those at the Fermi level are averaged over about 0.1 eV, so beside a steep edge they take in its tail.", "The rest of the states lies in shells that aren't named, such as most elements' outer s, or in no orbital, as between the atoms. Most metals' empty p shells aren't projected on, so their neighbours' counts and shares take in part of that weight.", "These states are calculated without spin–orbit coupling, which would split Se 4p.", "The remaining notes are on the crystal's structure and ground state.", "A non-collinear magnetic order, of which none was calculated, may be lower.", "Without a U, r²SCAN can turn an insulating sulfide or selenide with moments into a metal, as r²SCAN did GaV₄S₈ in our tests, though most such metals had no gap in HSE06 either.", "r²SCAN can give a metal moments that are too large, or that the real one lacks, and can choose the wrong order."], "values": {"filled_shells": {"Co 3d": {"electrons_per_atom": 7.7, "centre_eV": -1.94, "lower_mark_eV": -4.2, "upper_mark_eV": -0.7}, "Rh 4d": {"electrons_per_atom": 8.0, "centre_eV": -2.76, "lower_mark_eV": -5.2, "upper_mark_eV": -0.9}, "Se 4p": {"electrons_per_atom": 4.3, "centre_eV": -3.58, "lower_mark_eV": -5.9, "upper_mark_eV": -0.8}}, "states_at_the_fermi_level_per_eV_per_atom": 0.32, "mean_states_per_eV_per_atom_in_ranges_from_the_fermi_level": {"−1.5 to 0 eV": 1.16, "−0.3 to 0 eV": 0.47, "0 to 0.3 eV": 0.29, "0 to 1.5 eV": 0.39}, "shares_at_the_fermi_level_percent": {"Se 4p": 55, "Co 3d": 29, "Rh 4d": 13, "the rest": 4}, "states_at_the_fermi_level_per_eV_per_atom_of_its_element": {"Co 3d": 0.4, "Rh 4d": 0.27, "Se 4p": 0.29}}, "structure": {"cell": {"a": 10.483, "b": 7.272, "c": 8.135, "beta": 129.78}, "sites": [["Co", "2a", 0, 0, 0], ["Co", "4h", 0, 0.2594, 0.5], ["Rh", "4i", 0.2611, 0, 0.007], ["Se", "4i", 0.0347, 0, 0.341], ["Se", "4i", 0.4555, 0, 0.6508], ["Se", "8j", 0.2166, 0.2482, 0.1782]], "relaxed_in": "r²SCAN", "starting_structure": "a calculated one, made by putting other elements into a structure from the Materials Project or the Crystallography Open Database and relaxing it with the learned potential PET-OMat"}, "ground_state": {"method": "r²SCAN", "program": "our DFT code", "energy_above_hull_meV_per_atom": 36, "magnetic_order": "antiferromagnetic"}, "notes_on_the_results": {"notes": ["Within 1.5 eV of the Fermi level the density of states, per eV and atom and averaged over about 0.1 eV, is highest (1.85) at −1.25 eV. It stays above half of that from −1.78 to −0.53 eV, which reaches beyond those 1.5 eV. Within 1.5 eV of the Fermi level it is lowest (0.16) at +0.60 eV."]}, "run_times": {"this_property": ["Our DFT code, r²SCAN single point with density of states (26 atoms, 5×5×5 k-mesh, 576-point k-mesh for the density of states, spin-polarised): 17 min on 16 vCPUs (Intel Xeon)."]}}